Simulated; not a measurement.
{"formula": "Sr2Rh4GaSb3", "space_group": "P-4m2", "property": "relaxed structure and formation energy", "method": {"name": "r²SCAN", "program": "dft", "known_error": "On compounds other than oxides and halides in our tests, it missed measured formation enthalpies by 0.06 eV per atom and volumes by 1.6% on average. Its competing phases and elements may have used any of our builds. Put on one zero, their energies agreed within 0.13 meV per atom in nine of ten, but about one magnetic run in fifty ended in another state."}, "notes": ["A learned potential took the relaxation's first steps, and DFT finished it. No distortion of lower symmetry was looked for, except any that an order of spins or orbitals brings, so the crystal may be unstable against one.", "The values with spin–orbit coupling rest on a further run, with no atom moved. All the others leave it out.", "The hull is built from a list of measured and predicted phases of these elements, in the same method. Most of those were relaxed by a learned potential and then loosely by DFT, which in a few left the potential's cell as it was.", "In our tests the cohesive energies of 22 transition metals missed by 0.4 eV per atom on average, and a compound carries its elements' errors in proportion.", "The states at the Fermi level are averaged over about 0.1 eV.", "A label such as Rh1 counts that element's sites, in the structure's order.", "Our list of phases has no other structure of this formula, so none was compared."], "structure": {"cell": {"a": 4.439, "c": 10.762}, "sites": [["Sr", "2g", 0, 0.5, 0.2555], ["Rh", "1a", 0, 0, 0], ["Rh", "1b", 0.5, 0.5, 0], ["Rh", "2g", 0, 0.5, 0.6237], ["Ga", "1c", 0.5, 0.5, 0.5], ["Sb", "1d", 0, 0, 0.5], ["Sb", "2g", 0, 0.5, 0.8665]], "relaxed_in": "r²SCAN", "before_relaxation": {"source": "a calculated one from the Alexandria database", "space_group": "P-4m2", "cell": {"a": 4.463, "c": 10.868}, "sites": [["Sr", "2g", 0, 0.5, 0.255], ["Rh", "1a", 0, 0, 0], ["Rh", "1b", 0.5, 0.5, 0], ["Rh", "2g", 0, 0.5, 0.6244], ["Ga", "1c", 0.5, 0.5, 0.5], ["Sb", "1d", 0, 0, 0.5], ["Sb", "2g", 0, 0.5, 0.8664]]}}, "values": {"formation_energy_eV_per_atom": -0.783, "energy_above_hull_meV_per_atom": 17, "cohesive_energy_eV_per_atom": 4.37, "band_gap_eV": 0.0, "states_at_fermi_level_per_eV_per_atom": 0.67, "unenhanced_sommerfeld_coefficient_mJ_per_K2_per_mol_of_atoms": 1.59, "density_g_per_cm3": 8.0, "volume_Å3_per_atom": 21.2, "magnetic_order": "none", "list_of_orders": [{"order": "spins opposed in all of the Rh1–Rh1 pairs at 10.69 Å (0.2 μB on Rh)", "energy_meV_per_magnetic_atom": -1.3}, {"order": "parallel spins (0.1 μB on Rh)", "energy_meV_per_magnetic_atom": -1.1}, {"order": "no moments", "energy_meV_per_magnetic_atom": 0}], "formation_energy_with_spin_orbit_eV_per_atom": -0.779, "band_gap_with_spin_orbit_eV": 0.0, "states_at_fermi_level_with_spin_orbit_per_eV_per_atom": 0.66, "dimensions_of_bonding": 3, "is_polar": false, "nearest_neighbours_Å": {"Rh–Ga": 2.59, "Rh–Sb": 2.59, "Sr–Rh": 3.4}, "neighbours": {"Sr": "8 Rh (4 at 3.40 and 4 at 3.53 Å), 6 Sb (4 at 3.40 and 2 at 3.44 Å) and 2 Ga at 3.44 Å", "Rh1 and Rh2": "4 Sb at 2.64 Å, 4 Rh at 3.14 Å and 4 Sr at 3.53 Å", "Rh3": "2 Ga at 2.59 Å, 3 Sb (2 at 2.59 and 1 at 2.61 Å) and 4 Sr at 3.40 Å", "Ga": "4 Rh at 2.59 Å, 4 Sb at 3.14 Å and 4 Sr at 3.44 Å [distorted cuboctahedron]", "Sb1": "4 Rh at 2.59 Å, 4 Ga at 3.14 Å and 4 Sr at 3.44 Å", "Sb2": "5 Rh (1 at 2.61 and 4 at 2.64 Å) and 4 Sr at 3.40 Å"}, "lowest_mixture_of_other_formulas": [{"formula": "SrRh2Sb2", "space_group": "P4/nmm", "share_of_atoms": 0.5, "formation_energy_eV_per_atom": -0.785, "structure_is_from": "OQMD"}, {"formula": "SrRhSb", "space_group": "P2_1/c", "share_of_atoms": 0.3, "formation_energy_eV_per_atom": -0.875, "structure_is_from": "Alexandria"}, {"formula": "RhGa", "space_group": "Pm-3m", "share_of_atoms": 0.2, "formation_energy_eV_per_atom": -0.727, "structure_is_from": "the Materials Project"}], "energy_above_that_mixture_meV_per_atom": 17}, "notes_on_the_results": {"notes": ["The formation energy is relative to fcc Sr (ferromagnetic in r²SCAN, unlike the real metal; the moments lower that metal by about 8 meV per Sr atom), fcc Rh, α-Ga and rhombohedral Sb.", "This is the lowest state found from eight collinear starts. The list's distances and energies, per magnetic atom, are from rougher runs with fewer k-points, on the structure relaxed from parallel spins. With the two compared states relaxed and with the full k-points, the lowest of them loses its moments. The atoms that count as magnetic here are half of the Rh."]}, "run_times": {"relaxation_and_ground_state": ["The learned potential PET-MAD, first guess at the structure, which DFT may not use (10 atoms): 15 s on 4 vCPUs (AMD EPYC).", "r²SCAN single point, 10 runs: from 12 s (10 atoms, 144 k-points, light settings) to 69 s (20 atoms, 72 k-points, spin-polarised, light settings) on 4 vCPUs (AMD EPYC), summing to 5.5 min.", "r²SCAN single point, 5 runs (spin-polarised): from 19 s (10 atoms, 432 k-points) to 50 s (20 atoms, 256 k-points) on 16 vCPUs (AMD EPYC), summing to 2.8 min.", "r²SCAN relaxation, 10 runs: from 12 s (10 atoms, 196 k-points, 5 steps) to 92 s (20 atoms, 256 k-points, spin-polarised, 7 steps) on 16 vCPUs (AMD EPYC), summing to 8.4 min.", "r²SCAN single point with band energies (10 atoms, 200 k-points, bands at 121 k-points): 18 s on 16 vCPUs (AMD EPYC).", "r²SCAN single point with density of states (10 atoms, 147 k-points, 1,176-point k-mesh for the density of states): 20 s on 16 vCPUs (AMD EPYC).", "r²SCAN+SOC single point with density of states (10 atoms, 147 k-points, 1,176-point k-mesh for the density of states): 40 s on 16 vCPUs (AMD EPYC).", "Together these used 3.7 vCPU-hours."]}}